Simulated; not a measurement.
{"formula": "ZnV3O7", "space_group": "Pnma", "property": "Bader charges", "method": {"name": "r²SCAN+U (U = 1 eV on V), with Bader's analysis of the density", "program": "our DFT code", "known_error": "In our tests on over 100 crystals, our DFT code's and VASP's mean charges of an element differed by 0.01 e in the median, and by about 0.3 e at most, in perchlorates, where our DFT code's match a calculation with all the electrons."}, "notes": ["Sites are numbered by element in the order of the structure's list, and are given only where an element's atoms differ by 0.05 e or more.", "A Bader charge is not an oxidation state: in a salt it's usually smaller, and in an alloy it also counts how the atoms share the space.", "Our own script averages the atoms' charges, and gives any maximum of the density on a bond between two like atoms of a non-metal or metalloid to those atoms.", "The remaining notes are on the crystal's structure and ground state.", "r²SCAN+U can choose the wrong magnetic order, or give one to a crystal that really has none.", "A U can give moments to a compound with one d electron that really has none, as it does the metal SrVO₃, and VO₂, whose ions really pair."], "structure": {"cell": {"a": 9.985, "b": 10.087, "c": 5.322}, "sites": [["Zn", "4c", 0.0611, 0.25, 0.1165], ["V", "4c", 0.2818, 0.25, 0.7246], ["V", "8d", 0.1851, 0.5295, 0.7338], ["O", "4c", 0.4451, 0.25, 0.707], ["O", "8d", 0.0353, 0.5954, 0.7374], ["O", "8d", 0.2094, 0.1211, 0.9714], ["O", "8d", 0.219, 0.1145, 0.5016]], "relaxed_in": "r²SCAN+U (U = 1 eV on V)", "starting_structure": "a calculated one from the Alexandria database"}, "values": {"mean_charges_e": {"Zn": 1.44, "V": 2.12, "O": -1.12}, "charges_of_unlike_sites_e": {"O1": -0.98, "O2": -0.99, "O3": -1.24, "O4": -1.19}, "mean_basin_volumes_Å3": {"Zn": 9.6, "V": 8.0, "O": 14.4}}, "ground_state": {"method": "r²SCAN+U", "program": "our DFT code", "energy_above_hull_meV_per_atom": 40, "magnetic_order": "ferromagnetic"}, "run_times": {"this_property": ["Our DFT code, r²SCAN+U single point with Bader charges (44 atoms, 72 k-points, spin-polarised): 72 s on 16 vCPUs (AMD EPYC)."]}}